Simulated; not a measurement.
{"formula": "KYHP3O10", "space_group": "P-1", "property": "spin–orbit splittings at the band edges", "method": {"name": "r²SCAN with spin–orbit coupling", "program": "dft", "known_error": "In our tests on 11 semiconductors with no atom heavier than tellurium, r²SCAN's split-off energies were typically 5% under the measured ones (in Carrier and Wei, arXiv:cond-mat/0403409), while its gaps are usually too narrow, and its spin splittings have had only one test against measurement (Sakano et al., arXiv:1205.3005)."}, "notes": ["The bands, and so the gap, were made self-consistent with spin–orbit coupling, with no atom moved.", "The crystal has an inversion, which with time reversal keeps every level twofold, so no band's spins are split.", "Coordinates of k are in the reciprocal axes of the conventional cell.", "The remaining notes are on the crystal's structure and ground state.", "The gap in r²SCAN is typically 20 to 30% too narrow, by our tests."], "structure": {"cell": {"a": 6.868, "b": 7.643, "c": 8.529, "alpha": 73.44, "beta": 73.69, "gamma": 82.37}, "sites": [["K", "2i", 0.2047, 0.2155, 0.0402], ["Y", "2i", 0.2244, 0.1279, 0.5112], ["H", "2i", 0.3152, 0.7031, 0.0763], ["P", "2i", 0.1471, 0.536, 0.6357], ["P", "2i", 0.3306, 0.7302, 0.8111], ["P", "2i", 0.3317, 0.8104, 0.3411], ["O", "2i", 0.0441, 0.3462, 0.3405], ["O", "2i", 0.1338, 0.9303, 0.3734], ["O", "2i", 0.1352, 0.334, 0.6718], ["O", "2i", 0.1942, 0.8939, 0.7557], ["O", "2i", 0.2581, 0.6456, 0.0061], ["O", "2i", 0.2825, 0.5609, 0.7514], ["O", "2i", 0.282, 0.6013, 0.4463], ["O", "2i", 0.4175, 0.8066, 0.1606], ["O", "2i", 0.4451, 0.2471, 0.2476], ["O", "2i", 0.469, 0.87, 0.4266]], "relaxed_in": "r²SCAN", "starting_structure": "a calculated one from the Materials Cloud three-dimensional crystals database, as copied in the data set Massive Atomic Diversity"}, "values": {"r²SCAN_gap_without_the_coupling_eV": 6.36, "r²SCAN_gap_with_the_coupling_eV": 6.36, "valence_top_at": "zone-boundary point k = (0, 0, 0.5)", "conduction_bottom_at": "Γ", "valence_spin_splitting_meV": 0, "valence_spin_splitting_coefficient_α_eV_Å": 0, "conduction_spin_splitting_meV": 0, "conduction_spin_splitting_coefficient_α_eV_Å": 0}, "ground_state": {"method": "r²SCAN", "program": "dft", "energy_above_hull_meV_per_atom": 0, "magnetic_order": "none"}, "notes_on_the_results": {"notes": ["Without the coupling, neither edge is a threefold level that lies clear of the other bands, so no split-off energy is given."]}, "run_times": {"this_property": ["r²SCAN+SOC single point with band energies (32 atoms, 24 k-points, with a search for the band edges over many further k-points): 30 s on 16 vCPUs (AMD EPYC)."]}}